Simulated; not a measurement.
{"material": "amorphous SiO₂/largely crystalline HfO₂ with an oxide layer of 75% Lu and 25% Sc", "family": "dipole layers between amorphous silica and largely crystalline hafnia", "design": {"dopant": "Sc", "codopant": "Lu", "share": 75}, "added_cations_1e14_per_cm2": {"Lu": 5.44, "Sc": 1.81}, "method": "Learned potentials made this structure. NEP89 quenched the two films, and PET-MAD relaxed them, and then, with every mass set to 25 u, melted the middle of the stack at 5000 K, held it at 3200 K for 4.5 ps, cooled it to 1400 K in 9 ps and then to 100 K, and relaxed it. r²SCAN at 500 eV (PAW, Γ point, dipole correction) then relaxed it for up to 12 steps, towards 0.12 eV/Å. Atoms tagged 0 stayed where the potentials put them, and those tagged 2 moved as one body. The undoped stacks' and crystalline oxides' values were calculated beforehand in the DFT code, with the same PAW files. A threshold shift is the vacuum step of a blank, which is the same stack with a layer of HfO₂, less this stack's.", "check_against_measurements": "This method missed its check: for six elements, differences between mean shifts were 0.32 V off, where 0.25 was allowed and predicting no change gives 0.44. That supports a large change's direction, and not its size. The other quantities are unchecked. No measured shift was compared for Lu. Measured with Sc alone, in other stacks: −0.05 V for a whole film of its oxide, with fixed charge taken out (Adachi et al., ECS Transactions 11(4), 157, 2007).", "limits": "There is no silicon channel, gate metal or fixed charge, and the layer was put at the interface by hand. The potentials have no explicit long-range electrostatics. PET-MAD's energies favour large dipoles more than r²SCAN's do, so it probably exaggerates differences between layers. The slab's free faces can set its gap. The melt's height is fixed by an assumed volume for each oxide, which the added thickness mostly repeats.", "note": "This is one small glass. Its step scatters from glass to glass by 0.6 to 1.2 V, depending on the layer, so only the mean of many is a prediction. A state's shares are as the DFT code divides it among the atoms, and another division would give other shares.", "zero_of_the_shifts": "The blank only adds HfO₂ to HfO₂, which should shift nothing, yet its vacuum step lies 0.26 ± 0.05 V from that of the stack with no layer, for an unknown cause. So the zero of these shifts is unsure by about that much, and those from the blank were mostly more negative than the measured ones. This layer's mean shift is negative from the blank and positive from the stack with no layer, so the calculation doesn't show which way it moves a threshold.", "threshold_shift_of_all_cells_V": {"mean": -0.256, "standard_error": 0.078, "cells": 124, "mean_from_the_stack_with_no_layer": 0.012}, "r2SCAN": {"vacuum_step_hafnia_less_silica_eV": -1.604, "slab_gap_eV": 4.367, "highest_filled_state_shares": {"O": 0.9, "Si": 0.0, "Hf": 0.03, "Lu": 0.06, "Sc": 0.0}, "lowest_empty_state_shares": {"O": 0.41, "Si": 0.0, "Hf": 0.56, "Lu": 0.02, "Sc": 0.01}, "threshold_shift_V": 0.837, "largest_force_left_eV_per_angstrom": 0.096, "dopants": {"Lu": {"effective_coordination_number": 5.19, "oxygen_bond_angstrom": 2.203, "share_of_its_oxygens_on_Si": 0.48, "share_of_its_oxygens_on_Hf": 0.6}, "Sc": {"effective_coordination_number": 5.75, "oxygen_bond_angstrom": 2.098, "share_of_its_oxygens_on_Si": 0.17, "share_of_its_oxygens_on_Hf": 0.83}}, "Si_O_Si_bridges": 42, "oxygens_on_one_Si": 12, "O_O_bonds": 0}, "structure_from_the_learned_potentials": {"cell_angstrom": [10.5, 10.5, 29.0], "elements": "O Si Si O O Si Si O O Si O O O O O O Si Si O O O O O Si O O O O O Si O O Si Si Si O O O O O Si O Si O O Si O Si O O O O O O Si Si Si O Si O Si O O O O O Si Si Si O O O O O Hf O O O O O Hf O Hf O Hf O O O O Hf O O O O O Hf O Hf Hf O Hf O O Hf Hf O O O O Hf O O Hf O O Hf Hf O Hf Hf O Hf Hf O O O Hf O O O O Hf O Hf O O Hf Hf O O O O O O O Lu O O O O Lu O O Lu Sc Lu O Lu O O Sc Lu O O", "tags": "10001001011011011111001100001111101001110010110010011001110010110010011122221221212122121122222112222121121211221221121211111121211221122211111111111111111111111111", "positions_angstrom": [[1.59, 5.211, 12.702], [0.858, 0.258, 6.559], [0.683, 7.931, 6.211], [0.767, 7.976, 7.841], [0.332, 3.107, 13.8], [5.648, 7.048, 6.465], [1.409, 3.101, 6.624], [4.859, 6.022, 12.718], [6.904, 7.275, 5.413], [5.168, 1.75, 10.624], [10.06, 10.085, 12.113], [8.52, 2.298, 8.086], [7.977, 0.233, 15.511], [5.865, 8.25, 11.709], [2.857, 6.079, 7.931], [3.376, 8.082, 12.132], [0.927, 6.213, 11.609], [0.638, 4.713, 13.938], [8.632, 7.686, 11.276], [1.908, 9.204, 10.237], [10.346, 3.455, 6.366], [1.143, 9.414, 5.677], [1.365, 2.298, 10.835], [9.159, 9.247, 11.078], [4.306, 6.373, 5.81], [8.108, 4.556, 6.865], [7.948, 8.412, 7.498], [8.141, 2.042, 5.613], [7.762, 10.082, 11.195], [7.556, 2.539, 9.337], [8.292, 2.643, 10.817], [1.759, 6.396, 10.248], [4.636, 7.181, 11.678], [8.178, 8.204, 5.877], [6.238, 9.633, 10.984], [1.36, 10.481, 8.082], [1.685, 6.778, 5.683], [3.74, 1.879, 9.905], [6.315, 1.541, 9.488], [0.834, 7.738, 12.19], [8.206, 0.493, 6.167], [6.148, 6.028, 7.614], [4.101, 2.323, 15.867], [6.993, 0.261, 7.262], [7.949, 1.028, 19.012], [1.999, 8.833, 11.828], [1.627, 2.932, 8.211], [8.802, 3.104, 6.69], [9.909, 9.297, 9.618], [5.395, 8.51, 7.195], [6.852, 3.969, 9.116], [5.251, 0.35, 11.474], [4.354, 6.602, 10.155], [9.749, 0.4, 6.681], [2.838, 5.842, 6.337], [2.376, 2.809, 9.7], [8.573, 6.127, 10.827], [7.541, 5.095, 11.625], [6.639, 9.308, 7.93], [1.596, 1.596, 5.991], [7.37, 3.468, 11.885], [2.412, 4.269, 6.051], [6.113, 9.348, 9.411], [9.997, 5.851, 14.16], [9.667, 7.594, 5.688], [8.064, 9.692, 5.172], [3.075, 5.824, 9.514], [0.899, 9.18, 8.932], [7.376, 5.182, 8.182], [8.301, 6.036, 9.217], [7.406, 3.171, 13.463], [3.103, 4.262, 9.879], [4.586, 6.571, 22.017], [4.256, 8.32, 23.828], [3.108, 10.071, 23.402], [7.065, 4.821, 23.781], [3.966, 9.02, 15.663], [9.51, 8.324, 23.825], [7.108, 10.074, 21.822], [0.582, 1.236, 20.087], [0.444, 1.321, 22.295], [9.286, 5.266, 16.727], [5.701, 4.82, 22.303], [0.826, 6.565, 18.093], [3.111, 3.071, 23.399], [1.813, 4.826, 23.778], [2.098, 10.093, 12.926], [7.114, 6.565, 21.82], [0.499, 0.587, 14.936], [2.038, 10.124, 19.672], [4.584, 3.071, 22.009], [4.582, 10.074, 22.017], [9.835, 6.575, 22.012], [1.812, 1.321, 23.768], [9.509, 4.826, 23.828], [9.751, 1.574, 18.552], [5.756, 8.233, 20.223], [8.364, 6.571, 23.405], [5.699, 1.323, 22.306], [9.507, 1.317, 23.823], [8.362, 3.072, 23.41], [5.795, 1.367, 20.232], [1.858, 3.075, 21.815], [2.241, 3.002, 19.714], [9.69, 9.871, 15.886], [7.114, 3.072, 21.824], [3.36, 4.671, 19.618], [9.834, 3.075, 22.02], [2.346, 9.765, 17.68], [10.069, 4.806, 18.518], [9.828, 10.071, 22.007], [7.068, 8.321, 23.774], [2.275, 9.892, 15.014], [1.858, 10.068, 21.814], [1.863, 6.571, 21.815], [7.024, 6.778, 19.727], [3.935, 8.553, 17.727], [4.253, 1.326, 23.827], [7.532, 6.372, 16.136], [3.111, 6.57, 23.403], [10.107, 10.11, 17.837], [6.999, 2.846, 19.633], [2.299, 6.462, 19.592], [3.147, 8.383, 19.698], [0.852, 4.868, 20.156], [0.603, 8.464, 20.113], [0.449, 4.825, 22.3], [0.922, 3.101, 18.126], [1.815, 8.323, 23.772], [3.131, 1.273, 19.674], [5.527, 1.519, 15.739], [8.362, 10.07, 23.404], [7.065, 1.325, 23.782], [9.798, 8.11, 18.649], [0.878, 8.529, 15.388], [4.255, 4.817, 23.822], [0.448, 8.325, 22.297], [5.697, 8.322, 22.303], [9.496, 2.189, 16.637], [8.976, 3.353, 19.347], [6.129, 4.826, 20.027], [2.827, 1.28, 15.644], [8.964, 6.286, 19.317], [6.577, 3.282, 17.757], [3.95, 3.338, 14.622], [7.457, 2.61, 15.815], [9.209, 7.897, 16.616], [6.807, 7.892, 15.235], [8.079, 8.625, 19.371], [3.602, 6.582, 17.909], [5.418, 4.362, 13.685], [5.652, 9.574, 17.798], [3.75, 3.122, 17.241], [6.07, 9.787, 15.708], [6.605, 10.06, 19.628], [4.9, 4.766, 18.012], [1.359, 4.777, 15.437], [0.631, 1.309, 12.512], [6.453, 6.439, 17.803], [10.03, 5.534, 11.18], [0.276, 6.562, 15.87], [1.027, 2.62, 15.882], [5.732, 3.03, 11.571], [6.568, 4.767, 15.447]]}, "structure_after_r2SCAN": {"cell_angstrom": [10.5, 10.5, 29.0], "elements": "O Si Si O O Si Si O O Si O O O O O O Si Si O O O O O Si O O O O O Si O O Si Si Si O O O O O Si O Si O O Si O Si O O O O O O Si Si Si O Si O Si O O O O O Si Si Si O O O O O Hf O O O O O Hf O Hf O Hf O O O O Hf O O O O O Hf O Hf Hf O Hf O O Hf Hf O O O O Hf O O Hf O O Hf Hf O Hf Hf O Hf Hf O O O Hf O O O O Hf O Hf O O Hf Hf O O O O O O O Lu O O O O Lu O O Lu Sc Lu O Lu O O Sc Lu O O", "tags": "10001001011011011111001100001111101001110010110010011001110010110010011122221221212122121122222112222121121211221221121211111121211221122211111111111111111111111111", "positions_angstrom": [[1.553, 5.051, 12.552], [0.858, 0.258, 6.559], [0.683, 7.931, 6.211], [0.767, 7.976, 7.841], [0.161, 2.939, 13.533], [5.648, 7.048, 6.465], [1.409, 3.101, 6.624], [4.86, 5.934, 12.597], [6.904, 7.275, 5.413], [5.152, 1.707, 10.536], [9.961, 9.96, 12.212], [8.52, 2.298, 8.086], [7.66, 0.255, 15.174], [5.874, 8.218, 11.678], [2.857, 6.079, 7.931], [3.397, 7.994, 12.055], [0.928, 6.132, 11.509], [0.458, 4.532, 13.659], [8.635, 7.652, 11.266], [1.897, 9.181, 10.234], [10.346, 3.455, 6.366], [1.143, 9.414, 5.677], [1.391, 2.211, 10.778], [9.131, 9.205, 11.073], [4.306, 6.373, 5.81], [8.108, 4.556, 6.865], [7.948, 8.412, 7.498], [8.141, 2.042, 5.613], [7.741, 10.056, 11.154], [7.556, 2.538, 9.334], [8.232, 2.648, 10.838], [1.833, 6.388, 10.216], [4.668, 7.129, 11.594], [8.178, 8.204, 5.877], [6.22, 9.607, 10.96], [1.36, 10.481, 8.082], [1.685, 6.778, 5.683], [3.746, 1.823, 9.79], [6.329, 1.519, 9.44], [0.841, 7.629, 12.145], [8.206, 0.493, 6.167], [6.148, 6.028, 7.614], [3.736, 2.157, 15.366], [6.993, 0.261, 7.262], [7.562, 0.901, 18.539], [2.009, 8.726, 11.803], [1.627, 2.932, 8.211], [8.802, 3.104, 6.69], [9.912, 9.322, 9.636], [5.395, 8.51, 7.195], [6.852, 3.969, 9.116], [5.239, 0.337, 11.435], [4.428, 6.557, 10.069], [9.749, 0.4, 6.681], [2.838, 5.842, 6.337], [2.389, 2.77, 9.666], [8.592, 6.12, 10.757], [7.541, 5.128, 11.541], [6.639, 9.308, 7.93], [1.596, 1.596, 5.991], [7.281, 3.543, 11.822], [2.412, 4.269, 6.051], [6.074, 9.34, 9.393], [9.785, 5.646, 13.673], [9.667, 7.594, 5.688], [8.064, 9.692, 5.172], [3.124, 5.78, 9.488], [0.899, 9.18, 8.932], [7.376, 5.182, 8.182], [8.287, 6.081, 9.161], [7.185, 3.289, 13.403], [3.128, 4.218, 9.879], [4.123, 6.427, 21.516], [3.793, 8.177, 23.327], [2.645, 9.927, 22.901], [6.602, 4.677, 23.281], [3.751, 8.69, 15.436], [9.046, 8.18, 23.324], [6.645, 9.931, 21.322], [0.152, 1.055, 19.627], [-0.019, 1.178, 21.795], [8.66, 5.138, 16.191], [5.238, 4.677, 21.803], [0.344, 6.374, 17.587], [2.648, 2.927, 22.899], [1.35, 4.683, 23.277], [2.058, 9.942, 12.912], [6.651, 6.421, 21.32], [0.248, 0.435, 14.811], [1.603, 9.933, 19.184], [4.121, 2.927, 21.508], [4.119, 9.93, 21.517], [9.372, 6.431, 21.512], [1.348, 1.178, 23.267], [9.046, 4.683, 23.328], [9.366, 1.404, 18.08], [5.266, 8.109, 19.641], [7.901, 6.428, 22.904], [5.236, 1.18, 21.806], [9.044, 1.173, 23.323], [7.899, 2.928, 22.91], [5.387, 1.23, 19.745], [1.395, 2.931, 21.315], [1.854, 2.853, 19.289], [9.298, 9.672, 15.359], [6.651, 2.928, 21.323], [2.932, 4.515, 19.13], [9.371, 2.932, 21.519], [2.07, 9.453, 17.227], [9.617, 4.585, 17.92], [9.365, 9.928, 21.506], [6.604, 8.177, 23.273], [2.008, 9.589, 15.072], [1.395, 9.925, 21.314], [1.4, 6.427, 21.315], [6.612, 6.634, 19.253], [3.815, 8.308, 17.529], [3.79, 1.182, 23.327], [6.984, 6.337, 15.69], [2.648, 6.426, 22.902], [9.723, 9.946, 17.345], [6.612, 2.713, 19.169], [1.819, 6.28, 19.096], [2.708, 8.206, 19.318], [0.372, 4.729, 19.644], [0.174, 8.282, 19.621], [-0.014, 4.682, 21.8], [0.582, 2.93, 17.735], [1.352, 8.18, 23.272], [2.687, 1.085, 19.151], [5.223, 1.527, 15.169], [7.899, 9.927, 22.903], [6.602, 1.182, 23.282], [9.353, 7.935, 18.173], [0.468, 8.312, 15.025], [3.792, 4.673, 23.322], [-0.015, 8.181, 21.796], [5.234, 8.179, 21.803], [9.204, 2.299, 16.29], [8.586, 3.198, 18.91], [5.716, 4.705, 19.517], [2.605, 0.991, 15.424], [8.484, 6.078, 18.731], [6.184, 3.163, 17.322], [3.308, 3.008, 14.05], [7.195, 2.546, 15.483], [8.753, 7.745, 16.189], [6.586, 7.936, 14.72], [7.712, 8.451, 19.057], [3.154, 6.428, 17.481], [4.942, 4.12, 13.41], [5.421, 9.564, 17.343], [3.347, 3.06, 16.659], [5.711, 9.763, 15.257], [6.27, 9.952, 19.16], [4.524, 4.66, 17.438], [0.974, 4.657, 15.229], [0.684, 1.137, 12.431], [5.88, 6.577, 17.34], [10.061, 5.496, 10.944], [-0.198, 6.429, 15.433], [0.866, 2.47, 15.605], [5.658, 3.027, 11.457], [5.762, 4.78, 15.265]]}, "run_times": ["melt and quench of 2 cells with the learned potential PET-MAD, 64 runs (164 atoms): 2,024 to 5,140 s each on 4 vCPUs (AMD EPYC, Intel Xeon).", "r²SCAN relaxation, 128 runs (164 atoms): 130 to 1,020 s each on 16 vCPUs (AMD EPYC, Intel Xeon).", "HSE06 single point, 4 runs (164 atoms): 425 to 596 s each on 16 vCPUs (AMD EPYC)."]}